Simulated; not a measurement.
{"formula": "SbAsP2", "space_group": "Cm", "property": "Mössbauer parameters", "of": {"nucleus": "121Sb"}, "method": {"name": "r²SCAN+rVV10", "program": "dft", "known_error": "In our tests its isomer shifts missed 16 measured ones by 0.5 mm/s on average, and its quadrupole couplings missed 83 measured ones of various elements, three of them Sb's, by 10% in the median."}, "notes": ["The parameters are for atoms at rest. Velocities are for the γ ray of 37.13 keV. The coupling is eQVzz, for the ground level's tabulated quadrupole moment Q of −543 mb (Stone, IAEA, INDC(NDS)-0833, 2021).", "The isomer shift is against InSb, from the density at the nucleus by a straight line that is fitted to the measured shifts of 16 sites. In our tests that line put InSb itself at +0.47 mm/s, and not at zero. How well it ranks similar crystals hasn't been tested.", "Spin–orbit coupling is left out, which can move the gradients at and beside Sb. In our tests it moved some heavy elements' by next to nothing, and Bi's in Bi₂Se₃ by over half."], "caution": "The crystal's structure or ground state is in some doubt; see the notes after the results.", "structure": {"cell": {"a": 11.224, "b": 3.666, "c": 4.533, "beta": 91.51}, "sites": [["Sb", "2a", 0, 0, 0], ["As", "2a", 0.2317, 0, 0.1912], ["P", "2a", 0.5307, 0, 0.6198], ["P", "2a", 0.7229, 0, 0.5332]], "relaxed_in": "r²SCAN+rVV10", "starting_structure": "a calculated one from the Alexandria database"}, "values": {"sites": {"Sb": {"isomer_shift_mm_per_s": -3.05, "quadrupole_coupling_mm_per_s": 8.45, "Vzz_1e21_V_per_m2": -19.3, "asymmetry": 0.11, "Vzz_axis": "at 63° to its shortest bond (to P)"}}}, "ground_state": {"method": "r²SCAN+rVV10", "program": "dft", "energy_above_hull_meV_per_atom": 69, "magnetic_order": "none"}, "notes_on_the_results": {"notes": ["By Löwdin's projections, Sb's valence shell holds 1.77 s and 2.87 p electrons, of which the p orbital along the axis of Vzz holds 1.12 electrons, and the two across it 0.88 each on average. These counts move charge from anions to cations, so they compare only between sites with like neighbours, and to about 0.03 electron. In our tests such counts followed large changes of a gradient, but not always those of about 10%. In a few test crystals an s electron was worth about −19 mm/s of shift, and a p electron +1.", "The remaining notes are on the crystal's structure and ground state.", "In r²SCAN+rVV10, a gap as narrow as this crystal's is often half the real one, or less."]}, "run_times": {"this_property": ["r²SCAN+rVV10 single point with electric field gradients (4 atoms, 400 k-points): 16 s on 4 vCPUs (AMD EPYC).", "r²SCAN+rVV10 single point (4 atoms, 400 k-points): 22 s on 4 vCPUs (AMD EPYC).", "Together these used 2.5 vCPU-minutes."]}}